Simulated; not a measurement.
{"formula": "Bi4VTe7", "space_group": "P-3m1", "property": "phonon spectrum", "method": {"name": "harmonic phonons by finite displacements in r²SCAN+rVV10", "program": "The DFT code for the forces and phonopy 4.13 for the interpolation, with our own scripts for the force constants and sums", "known_error": "In our tests of r²SCAN on magnetic insulators, mostly with a U, the highest optical frequency at Γ, without any longitudinal shift, was typically 1% from the measured one and at worst 35% (17 crystals), and the entropy, which lacks the spins' part, up to 22% too low (4)."}, "notes": ["The force constants are from frozen waves at 4 distinct wavevectors, on a superlattice that is at least 8 Å across.", "The LO–TO splitting is from Born charges and ε∞ found by perturbation theory with PBEsol+U, on the crystal as relaxed in PBEsol+U, with a U of 2.4 eV on V, so the longitudinal modes and the highest frequency are less sure than the rest.", "The optical frequencies at Γ are without the shift of the longitudinal modes.", "The sums over the modes are given whether or not the crystal survives to each temperature, and leave out anharmonicity, thermal expansion and the spins' part.", "An instability between the calculated wavevectors could be missed, as could a weak one to a uniform strain.", "The Debye temperature is that of a Debye spectrum with the same mean frequency, and can lie far from the usual one, which rests on the sound waves.", "The dispersion's lines are in the reciprocal axes of the conventional cell, and run from Γ up to the wave that doubles the primitive cell. A point with * is interpolated, which is least sure for the lowest branches, and can make a real mode imaginary. At ζ = 0 the longitudinal modes have their shift for that direction. On a superlattice under 10 Å across, a low mode with * can be off by half or more, as one was in our test of HfVGe.", "The vibrations are calculated without spin–orbit coupling, which can shift them with such heavy atoms.", "The remaining notes are on the crystal's structure and ground state.", "Without spin–orbit coupling, the gap in r²SCAN+rVV10 of a compound of Pb, Bi or Po can be far wider than the real one, as it is in PbTe and Bi₂Te₃.", "With spin–orbit coupling a gap in r²SCAN+rVV10 is usually too narrow, so it needn't be nearer the real one than the gap without.", "r²SCAN+rVV10 can choose the wrong magnetic order, or give one to a crystal that really has none."], "caution": "Some of these results are doubtful; see the notes after them.", "structure": {"cell": {"a": 4.337, "c": 24.311}, "sites": [["Bi", "2d", "1/3", "2/3", 0.1478], ["Bi", "2d", "1/3", "2/3", 0.4151], ["V", "1a", 0, 0, 0], ["Te", "1b", 0, 0, 0.5], ["Te", "2c", 0, 0, 0.2185], ["Te", "2d", "1/3", "2/3", 0.6564], ["Te", "2d", "1/3", "2/3", 0.9401]], "relaxed_in": "r²SCAN+rVV10", "starting_structure": "a calculated one from the Open Quantum Materials Database"}, "values": {"has_imaginary_modes": false, "highest_frequency_cm-1": 186, "optical_frequencies_at_gamma_cm-1": [14, 14, 21, 27, 27, 38, 38, 43, 45, 45, 60, 75, 75, 78, 78, 86, 100, 100, 105, 105, 109, 109, 113, 113, 117, 119, 142, 149, 150, 150, 165, 174, 174], "highest_longitudinal_frequency_at_gamma_cm-1": 179, "frequencies_at_zone_boundary_cm-1": {"A": [10, 10, 10, 10, 14, 14, 27, 27, 38, 38, 44, 46, 46, 59, 72, 72, 81, 81, 90, 100, 100, 104, 104, 109, 109, 113, 113, 119, 119, 148, 148, 150, 150, 167, 174, 174], "M": [31, 38, 40, 42, 43, 47, 51, 52, 57, 59, 65, 70, 71, 76, 78, 81, 90, 91, 98, 100, 102, 103, 103, 104, 107, 110, 110, 113, 118, 123, 129, 130, 135, 160, 176, 186], "L": [31, 38, 40, 43, 43, 47, 51, 52, 57, 59, 65, 70, 71, 76, 77, 82, 90, 91, 97, 102, 103, 103, 103, 103, 107, 109, 112, 112, 118, 123, 129, 130, 135, 160, 176, 186]}, "dispersion_cm-1": {"(ζ, 0, 0)": {"ζ = 0": [0, 0, 0, 14, 14, 21, 27, 27, 38, 38, 43, 45, 56, 60, 75, 78, 78, 86, 91, 100, 105, 105, 109, 109, 113, 113, 117, 117, 119, 142, 149, 150, 150, 165, 174, 179], "ζ = 1/4*": [32, 35, 35, 36, 38, 40, 43, 45, 55, 56, 59, 60, 66, 76, 84, 84, 86, 98, 98, 99, 99, 103, 104, 105, 110, 113, 116, 118, 119, 133, 134, 135, 137, 159, 173, 186], "ζ = 1/2": [31, 38, 40, 42, 43, 47, 51, 52, 57, 59, 65, 70, 71, 76, 78, 81, 90, 91, 98, 100, 102, 103, 103, 104, 107, 110, 110, 113, 118, 123, 129, 130, 135, 160, 176, 186]}, "(ζ, ζ, 0)": {"ζ = 0": [0, 0, 0, 14, 14, 21, 27, 27, 38, 38, 43, 45, 56, 60, 75, 78, 78, 86, 91, 100, 105, 105, 109, 109, 113, 113, 117, 117, 119, 142, 149, 150, 150, 165, 174, 179], "ζ = 1/3*": [40, 40, 44, 44, 47, 48, 53, 53, 65, 68, 68, 75, 80, 88, 88, 93, 93, 94, 98, 98, 101, 103, 103, 103, 107, 107, 107, 110, 110, 120, 120, 120, 120, 160, 180, 180], "ζ = 1/2": [31, 38, 40, 42, 43, 47, 51, 52, 57, 59, 65, 70, 71, 76, 78, 81, 90, 91, 98, 100, 102, 103, 103, 104, 107, 110, 110, 113, 118, 123, 129, 130, 135, 160, 176, 186]}, "(0, 0, ζ)": {"ζ = 0": [0, 0, 0, 14, 14, 21, 27, 27, 38, 38, 43, 45, 45, 60, 75, 75, 78, 78, 90, 100, 100, 105, 105, 109, 109, 113, 113, 119, 119, 148, 149, 150, 150, 167, 174, 174], "ζ = 1/4*": [5, 5, 7, 13, 13, 19, 27, 27, 38, 38, 44, 46, 46, 59, 73, 73, 80, 80, 90, 100, 100, 104, 104, 109, 109, 113, 113, 119, 119, 148, 149, 150, 150, 167, 174, 174], "ζ = 1/2": [10, 10, 10, 10, 14, 14, 27, 27, 38, 38, 44, 46, 46, 59, 72, 72, 81, 81, 90, 100, 100, 104, 104, 109, 109, 113, 113, 119, 119, 148, 148, 150, 150, 167, 174, 174]}}, "density_of_states": {"bin_width_cm-1": 10, "percent_of_modes": [0, 0, 1, 7, 12, 7, 5, 6, 6, 10, 16, 10, 6, 4, 1, 2, 1, 3, 3]}, "mean_frequency_cm-1": 91, "mean_frequency_by_element_cm-1": {"Bi": 70, "V": 161, "Te": 93}, "debye_temperature_of_the_mean_frequency_K": 175, "widest_gap_cm-1": 9, "branch_groups": [{"branches": 33, "range_cm-1": [0, 150], "kinetic_energy_percent": {"Te": 63, "Bi": 36}}, {"branches": 1, "range_cm-1": [159, 167], "kinetic_energy_percent": {"V": 85, "Te": 14}}, {"branches": 2, "range_cm-1": [173, 186], "kinetic_energy_percent": {"V": 88, "Te": 12}}], "zero_point_energy_meV_per_atom": 16.9, "vibrational_free_energy_meV_per_atom": {"50 K": 15, "100 K": 6, "200 K": -26, "298 K": -71, "600 K": -252, "1000 K": -553}, "vibrational_entropy_J_per_K_mol_atoms": {"50 K": 10.1, "100 K": 22.8, "200 K": 38.7, "298 K": 48.3, "600 K": 65.6, "1000 K": 78.3}, "isochoric_heat_capacity_J_per_K_mol_atoms": {"50 K": 14.7, "100 K": 21.3, "200 K": 23.9, "298 K": 24.5, "600 K": 24.8, "1000 K": 24.9}, "isochoric_specific_heat_at_298_K_J_per_g_K": 0.165, "mean_on_site_force_constant_N_per_m": {"Bi": 75, "V": 81, "Te": 72}, "rms_displacement_along_one_axis_at_298_K_Å": {"Bi": 0.12, "V": 0.1, "Te": 0.107}, "rms_displacement_along_one_axis_at_0_K_Å": {"Bi": 0.038, "V": 0.048, "Te": 0.041}, "rms_displacement_by_axis_at_298_K_Å": {"Bi": {"c": 0.133, "perpendicular to c": 0.113}, "V": {"c": 0.113, "perpendicular to c": 0.092}, "Te": {"c": 0.116, "perpendicular to c": 0.103}}}, "ground_state": {"method": "r²SCAN+rVV10", "program": "dft", "energy_above_hull_meV_per_atom": 23, "magnetic_order": "ferromagnetic", "kind_of_order_is_decided_in_this_method": false}, "notes_on_the_results": {"notes": ["The zone's boundary is listed only where a wave doubles the cell. The softest mode there has 48% of its kinetic energy on Bi and 47% on Te, and moves the atoms mostly perpendicular to c.", "The displacements are rough, since they rest on long waves that slide layers, chains or molecules past one another.", "The forces are those of its calculated ferromagnetic order at 0 K.", "The remaining notes are on the crystal's structure and ground state.", "The magnetic order is undecided, since the lowest states are too close to rank with confidence."]}, "run_times": {"this_property": ["r²SCAN+rVV10 single point, 47 runs (spin-polarised): from 20 s (12 atoms, 200 k-points) to 4.1 min (24 atoms, 100 k-points) on 16 vCPUs (AMD EPYC), summing to 2.0 h.", "PBEsol+U single point, 4 runs (12 atoms, spin-polarised): from 7 s (25 k-points, light settings) to 34 s (200 k-points) on 4 vCPUs (AMD EPYC), summing to 62 s.", "PBEsol+U relaxation, 2 runs (12 atoms, spin-polarised): 17 s (98 k-points, 7 steps) and 18 s (144 k-points, 4 steps) on 16 vCPUs (AMD EPYC).", "PBEsol+U search for the lowest filling of the orbitals (12 atoms, 16 k-points, spin-polarised, light settings): 14 s on 4 vCPUs (AMD EPYC).", "PBEsol+U single point with band energies (12 atoms, 144 k-points, bands at 71 k-points, spin-polarised): 27 s on 16 vCPUs (AMD EPYC).", "PBEsol+U single point with band energies (12 atoms, 144 k-points, bands at 8 k-points, spin-polarised): 28 s on 4 vCPUs (AMD EPYC).", "PBEsol+U DFPT permittivity and Born charges with their ground state (12 atoms, 144 k-points, further k-points of its own for the field's response, spin-polarised): 3.6 min on 16 vCPUs (AMD EPYC).", "phonopy, phonon spectrum and thermal properties from given force constants (12 atoms): 4 s on 4 vCPUs (Intel Xeon).", "phonopy, phonon density of states from given force constants (12 atoms): 2 s on 4 vCPUs (Intel Xeon).", "phonopy, phonon dispersion from given force constants (12 atoms): 1 s on 4 vCPUs (Intel Xeon).", "Together these used 34 vCPU-hours."]}}